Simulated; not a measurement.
{"formula": "PbCuNiF6", "space_group": "C2/c", "property": "magnetic ground state among collinear orders", "method": {"name": "r²SCAN+U (U = 3 eV on Cu and 2.4 eV on Ni)", "program": "dft", "known_error": "On oxides and halides with a U in our tests, it told rightly whether a magnet has a net moment or is an antiferromagnet in 158 of 184, missed measured ordered moments by 0.3 μB on average, and gave an order to 10 of 11 that really have none. Its competing phases and elements may have used any of our builds. Put on one zero, their energies agreed within 0.13 meV per atom in nine of ten, but about one magnetic run in fifty ended in another state."}, "notes": ["The moments are spins alone, and a site's is that within a sphere whose radius is about 0.4 of its atom's shortest bond.", "A label such as F1 counts that element's sites, in the structure's order.", "The values with spin–orbit coupling rest on a further run, with no atom moved and the spins started along c. All the others leave it out.", "In our tests on five chlorides and bromides, the gap in r²SCAN with a U was up to 1.5 eV too narrow. We have tested no fluoride, whose gap may be several eV too narrow.", "Where Cu is beyond divalent, the gap and the moments can be false: r²SCAN with a U gave both to LaCuO₃, whose films are paramagnetic metals (Wang et al., arXiv:2504.07369, 2025).", "With a U, an order of the d orbitals can distort a crystal far more than it really does."], "caution": "Some of these results are doubtful; see the notes after them.", "values": {"magnetic_order": "antiferromagnetic", "kind_of_order_is_decided_in_this_method": true, "net_moment_μB_per_formula_unit": 0.0, "site_moments_μB": {"Cu": [0.81, -0.81], "Ni": [1.75, -1.75], "F1": [0.04, -0.04]}, "with_spin_orbit": {"sizes_of_spin_moments_μB": {"Cu": 0.81, "Ni": 1.74}}, "without_it_on_the_same_k_points": {"sizes_of_spin_moments_μB": {"Cu": 0.81, "Ni": 1.75}}, "list_of_orders": [{"order": "the ground state's order (spins opposed in all of the Cu–Ni pairs at 3.03 Å and all at 5.28 Å)", "energy_meV_per_magnetic_atom": -0.7}, {"order": "spins opposed in all of the Cu–Ni pairs at 3.03 Å and half at 5.28 Å", "energy_meV_per_magnetic_atom": -0.5}, {"order": "spins opposed in none of the Cu–Ni pairs at 3.03 Å and all at 5.28 Å", "energy_meV_per_magnetic_atom": -0.4}, {"order": "spins opposed in all of the Cu–Ni pairs at 3.03 Å and none at 5.28 Å", "energy_meV_per_magnetic_atom": -0.4}, {"order": "parallel spins", "energy_meV_per_magnetic_atom": 0}, {"order": "Cu opposed to Ni (spins opposed in all of the Cu–Ni pairs at 3.03 Å and all at 5.28 Å)", "energy_meV_per_magnetic_atom": 0.7}]}, "structure": {"cell": {"a": 5.211, "b": 9.317, "c": 10.554, "beta": 91.06}, "sites": [["Pb", "4a", 0, 0, 0], ["Cu", "4e", 0, 0.3331, 0.25], ["Ni", "4e", 0, 0.6666, 0.25], ["F", "8f", 0.1376, 0.4928, 0.6452], ["F", "8f", 0.1886, 0.1847, 0.1389], ["F", "8f", 0.1922, 0.1802, 0.6504]], "relaxed_in": "r²SCAN+U (U = 3 eV on Cu and 2.4 eV on Ni)", "starting_structure": "a calculated one from the Alexandria database"}, "ground_state": {"method": "r²SCAN+U", "program": "dft", "energy_above_hull_meV_per_atom": 29}, "notes_on_the_results": {"notes": ["By their coarse meshes of k-points, the list's energies can be several meV off.", "The crystal's relaxation began in space group P-31c with 18 atoms in the primitive cell, and didn't keep that symmetry.", "Spins are opposed in all of the Cu–Ni pairs at 3.03 Å and in none at 3.11 Å. The spins form alternating (1 0 −1) layers, 2.4 Å apart.", "This is the lowest state found from 23 collinear starts. The list's distances and energies, per Cu or Ni atom, are from rougher runs with fewer k-points, on the structure relaxed from parallel spins. With the full k-points, and relaxed only where that promised a gain, this state lies 0.7 meV per Cu or Ni atom below parallel spins. Relaxing this order promised next to no gain, so its structure is the one to which the parallel start relaxed. The list leaves out further states, from −0.3 up.", "The electrons with a U may settle in several states, and this is the lowest that a search found in this cell. The orbitals with a U have less symmetry than the starting structure, and the atoms were free to follow. A run that starts from free atoms' orbitals, with high parallel spins, ends instead in a metal. That lies 61 meV per atom above the lowest state that a search of the orbitals finds, with both on a starting guess that a learned potential had relaxed and DFT hadn't."]}}